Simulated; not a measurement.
{"film": "amorphous In–Ga–Zn oxide (In:Ga:Zn = 2:3:1)", "defect": "one H in an oxygen vacancy", "method": "Plane-wave PAW DFT in VASP 6.6.1, with the potentials In_d, Ga_d_GW, Zn, O and H, at 450 eV, in a periodic amorphous cell of about 72 metal atoms, made self-consistent at the one k-point (¼, ¼, ¼). Each run begins with a rough one in PBEsol, which in a charged cell gives a BRMIX warning, as it starts from neutral atoms. Every run is a single point at a structure that r²SCAN relaxed in our DFT code, in a cell that a learned potential had quenched. A defect's structure is a minimum from a search about one site. It needn't be the lowest there, nor its charge the stable one. The cell has one defect for about 100 O, and a uniform background cancels any charge. Its O are matched to the perfect film's by the least movement, which also names any vacant site, and a distance from the defect is from the nearest of that site and its H. r²SCAN and LAK are meta-GGAs, and HSE06 is a screened hybrid. A shift is a core electron's binding energy, as XPS sees it, less its element's mean in the perfect cell. An initial-state shift has no hole, and is that of the depth of r²SCAN's 1s level, for the metals too. A shift with the hole comes from the cost in total energy of taking an electron from one atom's O 1s, In 3d, Ga 2p or Zn 2p shell and out of the cell, while the valence electrons relax, without spin, and the atoms and the other core electrons are held. That cost less the 1s level's depth is set against its mean over eight O, or two atoms of that metal, drawn at random from the perfect cell, and the difference is added to the initial-state shift. A defect's cell is aligned with the perfect one on the levels of the half of the atoms that lie furthest from the defect. The atoms described are any hydroxyl's O, the nearest metal to any H on metal and, where electrons are trapped, the nearby metal or pair of metals whose spheres gain most s electrons in r²SCAN. Beside an H, those must also match the metals that hold the electrons in our DFT code. If that leaves no O or no metal, the most changed one is added, which is that within 4 Å whose 1s level the defect moves most, up or down. In, Ga and Zn count as bonded to O within 2.65, 2.35 and 2.5 Å, and to H within 2.45, 2.2 and 2.25, and H to O within 1.3.", "film's_making": "The film is modelled by 8 cubic, periodic and stoichiometric cells of 174 atoms, with no surface and no hydrogen of their own. A learned potential cooled each from a melt, at 10 K/ps from 1,900 to 700 K, at no pressure. r²SCAN relaxed the cells to zero pressure, though a cube keeps a shear stress of about 1 GPa, and aged them: it put a vacancy (neutral, and +2) or a proton at each O, or a hydride beside each metal atom, relaxed, undid that and relaxed again, and kept any form that was over 0.04 eV lower with no O–O or metal–metal bond. A wider search can still find lower ones. A sputtered or ALD film isn't made so, and its structure may differ.", "known_errors": "An initial-state shift can have the wrong sign beside a defect: in our first 450 or so defects, r²SCAN's hole added 0.4 to 1.0 eV at a hydroxyl, and took 0.3 to 1.0 eV from a metal with trapped electrons, 0.2 ± 0.1 from a hydride's metal and 0.1 ± 0.2 from an O beside a vacancy. Beside a charged defect that was alone, with no free carriers, the shifts would be roughly 0.2 eV higher for each positive charge and lower for each negative one, which can be 100% of them, and that isn't added. The few drawn atoms leave the zero of the shifts with a hole unsure by about 0.04 eV, or 8% of a shift of 0.5 eV. In five defects' cells, a cutoff of 600 eV or four k-points moved r²SCAN's shifts by at most 0.01 eV, or 2% of their mean size. Between gases, such shifts were within about 5% of those of PySCF with all electrons, though each metal had only two or three gases. No larger cell was tried, and no second code has repeated a film.", "lab_check": "Against hydroxyls' measured O 1s shifts in eight crystalline hydroxides and oxyhydroxides, r²SCAN's were 14% (0.16 eV) off on average, mostly too small, which passes our bar of 25%. LAK's and HSE06's were 12% off. In amorphous InGaZnO₄, ZnGa₂O₄ and ZnAl₂O₄, seven separations of O 1s from a metal's line, less the same in that metal's own oxide, were 92% (0.23 eV) off in r²SCAN, which misses that bar, though the sources themselves scatter by 0.1 to 0.3 eV. The shifts of metal–metal bonds in GaSe and InSe had the right sign and were 33% too small, but are too few for a test. No shift at a vacancy or a hydride was checked.", "series": "XPS shifts: single H atoms in oxygen vacancies in amorphous In–Ga–Zn oxide (In:Ga:Zn = 2:3:1)", "cell": {"name": "cell 8, site 117", "atoms_with_no_defect": "In24 Ga36 Zn12 O102", "side_Å": 12.92, "film's_density_g/cm³": 5.81}, "charge": "+1", "hydrogen_is": "H on metal", "metals_about_the_vacant_site_in_the_perfect_film": "In2Ga2", "atoms_within_4_Å_of_the_defect_or_described_below,_by_their_numbers_in_this_cell,_xyz_in_Å": "the vacant site: 0.03 -0.43 -0.28; H 173: 0.00 0.00 0.00; Ga 36: -1.18 1.22 0.40; In 14: 1.71 0.13 0.87; O 116: 0.16 -1.83 -1.91; Ga 57: 1.22 -0.47 -2.40; In 6: -0.61 -2.84 -0.35; O 80: -2.02 -0.04 1.62; O 96: -0.27 2.15 1.69; O 141: 2.44 0.42 -1.34; O 79: -0.69 2.52 -0.89; O 171: 0.80 -1.10 2.47; O 161: -0.11 0.72 -2.94; Zn 69: -1.43 -0.92 -2.78; O 155: 2.02 2.26 0.56; Ga 29: -1.01 -1.13 2.71; O 138: -2.84 1.24 -0.52; O 72: -2.46 -2.03 -1.35; O 159: -1.30 -2.76 1.61; O 162: 1.24 -3.53 0.62; O 121: 3.17 -1.38 0.97; In 23: -1.82 2.13 -2.54; Ga 35: 2.86 2.31 -1.08; O 128: 2.57 0.90 2.77; In 12: 0.35 3.88 0.15", "atoms": [{"line": "O 1s of atom 116", "is": "the most changed O within 4 Å", "neighbours_(and_how_many_O_each_metal_has)": "Ga at 1.79 Å (4 O), In at 2.01 Å (5 O), Zn at 2.03 Å (5 O)", "from_the_defect_Å": 2.15, "in_the_perfect_film": "Ga at 1.88 Å (5 O), Ga at 1.89 Å (4 O), In at 2.09 Å (6 O), Zn at 2.27 Å (5 O)", "moved_from_there_Å": 0.49, "initial-state_shift_in_r²SCAN_eV": -0.39, "of_which_the_change_from_the_perfect_film_eV": -0.35, "shift_with_the_hole_eV": {"r²SCAN": -0.44, "LAK": -0.44, "HSE06": -0.45}}, {"line": "Ga 2p of atom 36", "is": "the nearest metal to an H on metal", "neighbours": "O at 1.83, 1.90, 1.91 and 1.94 Å; H at 1.74 Å; nearest metal In at 3.08 Å", "from_the_defect_Å": 1.74, "in_the_perfect_film": "O at 1.86, 1.91, 1.92, 1.95 and 1.95 Å; nearest metal In at 3.02 Å", "moved_from_there_Å": 0.23, "initial-state_shift_in_r²SCAN_eV": -0.01, "of_which_the_change_from_the_perfect_film_eV": 0.18, "shift_with_the_hole_eV": {"r²SCAN": -0.17, "LAK": -0.18, "HSE06": -0.17}}], "other_atoms_within_4_Å": {"columns": "the atom (and its neighbours), its distance from the defect in Å, its initial-state shift in r²SCAN, and the change in that from the perfect film, in eV", "rows": ["In 14 (5 O and 1 H, was 7 O) 1.92 0.35 0.45", "Ga 57 (4 O, was 5 O) 2.43 -0.05 -0.17", "In 6 (5 O, was 6 O) 2.50 0.00 0.01", "O 80 (Ga3) 2.59 0.28 0.12", "O 96 (InGa2, was In2Ga2) 2.75 -0.66 -0.08", "O 141 (In2Ga2) 2.76 0.27 0.29", "O 79 (In2Ga) 2.76 -0.53 0.00", "O 171 (In2GaZn) 2.82 0.01 0.11", "O 161 (In2GaZn) 2.90 -0.26 -0.10", "Zn 69 (5 O) 2.94 -0.14 -0.29", "O 155 (In2Ga2) 3.08 0.13 0.03", "Ga 29 (5 O) 3.10 0.08 0.05", "O 138 (In3Ga) 3.15 0.24 -0.04", "O 72 (In3Zn) 3.15 0.44 -0.05", "O 159 (InGa2) 3.29 0.15 0.13", "O 162 (In2GaZn) 3.45 -0.21 -0.04", "O 121 (In3Zn, was In3) 3.51 -0.43 0.11", "In 23 (6 O) 3.78 -0.15 -0.01", "Ga 35 (5 O) 3.83 0.03 0.06", "O 128 (In3Ga) 3.89 0.01 0.03", "In 12 (6 O) 3.90 -0.37 -0.20"]}, "initial-state_shifts_in_r²SCAN_of_the_cell's_101_O": {"mean_change_from_the_perfect_film_of_the_14_within_4_Å_eV": 0.01, "greatest_eV": {"here": 0.96, "at_the_same_sites_in_the_perfect_film": 0.98}, "number_over_+0.8_eV": {"here": 1, "at_the_same_sites_in_the_perfect_film": 3}}, "rough_addition_to_the_shifts_beside_the_defect_if_it_were_alone,_with_no_background_or_free_carriers,_as_a_point_charge_in_the_film's_calculated_static_permittivity_eV": 0.2, "mean_seconds_for_one_hole_on_16_vCPUs,_with_the_last_two_starting_from_r²SCAN's_orbitals": {"the start in PBEsol": 254, "r²SCAN": 356, "LAK": 472, "HSE06": 2742}, "run_times": ["r²SCAN ground state, with core levels and field gradients, in VASP, 2 runs (174 atoms): 685 to 764 s each on 16 vCPUs (Intel Xeon).", "single points with a core hole in r²SCAN, then LAK, then HSE06, in VASP, 2 runs (174 atoms): 2,667 to 4,987 s each on 16 vCPUs (AMD EPYC, Intel Xeon).", "LAK ground state, with core levels and field gradients, in VASP (174 atoms): 731 s on 16 vCPUs (Intel Xeon).", "HSE06 ground state, with core levels and field gradients, in VASP (174 atoms): 3,127 s on 16 vCPUs (AMD EPYC)."]}